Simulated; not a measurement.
{"formula": "Ca2Cu3AuAs4", "space_group": "P-4m2", "property": "plasma frequency and Fermi velocity", "method": {"name": "r²SCAN", "program": "The DFT code and BoltzTraP2 26.3.1", "known_error": "In our tests on 28 metals, its plasma frequencies missed the measured ones by 13% in the median and were mostly too high, most of all in the magnets Fe and FeSn, at 1.7 and 2.6 times the measured."}, "notes": ["BoltzTraP2 interpolated the bands from 720 irreducible k-points. The sums over the Fermi surface are at 300 K, without spin–orbit coupling. The plasma frequency is Drude's, unscreened. All electrons are taken to have one mean free path λ, which isn't calculated. Correlations that make electrons heavier are left out."], "values": {"plasma_frequency_eV": 4.29, "rms_fermi_velocity_1e5_m_per_s": 6.28, "resistivity_times_mean_free_path_1e-16_ohm_m2": 18.9, "lowest_plasma_frequency_eV": 2.34, "highest_plasma_frequency_eV": 4.98, "resistivity_times_mean_free_path_along_best_axis_1e-16_ohm_m2": 14.3, "resistivity_times_mean_free_path_along_worst_axis_1e-16_ohm_m2": 53.6}, "structure": {"cell": {"a": 4.223, "c": 10.336}, "sites": [["Ca", "2g", 0, 0.5, 0.2468], ["Cu", "1a", 0, 0, 0], ["Cu", "2g", 0, 0.5, 0.6257], ["Au", "1b", 0.5, 0.5, 0], ["As", "1c", 0.5, 0.5, 0.5], ["As", "1d", 0, 0, 0.5], ["As", "2g", 0, 0.5, 0.8531]], "relaxed_in": "r²SCAN", "starting_structure": "a calculated one from the Alexandria database"}, "ground_state": {"method": "r²SCAN", "program": "dft", "energy_above_hull_meV_per_atom": 55, "magnetic_order": "none"}, "notes_on_the_results": {"notes": ["The plasma frequency is 4.98 eV in the ab plane and 2.34 along c, with a root mean square of 4.29. On their own k-mesh, these sums have 0.33 states per eV and atom at the Fermi level.", "The resistivity times λ is 14.3 × 10⁻¹⁶ Ω m² in the ab plane and 53.6 along c, with a harmonic mean of 18.9."]}, "run_times": {"this_property": ["r²SCAN single point with band energies (10 atoms, 256 k-points, bands at 50 k-points): 31 s on 4 vCPUs (AMD EPYC).", "r²SCAN single point with band energies, 6 runs (10 atoms, 256 k-points): from 15 s (bands at 126 k-points) to 37 s (bands at 320 k-points) on 16 vCPUs (AMD EPYC), summing to 2.9 min.", "BoltzTraP2, band interpolation and Boltzmann transport, 4 runs (10 atoms, 6 bands): from 6 s (50 irreducible k-points) to 11 s (720 irreducible k-points) on 4 vCPUs (AMD EPYC), summing to 34 s.", "Together these used 50 vCPU-minutes."]}}